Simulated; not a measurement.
{"material": "amorphous SiO₂/largely crystalline HfO₂ with an oxide layer of 75% Sm and 25% Rb", "family": "dipole layers between amorphous silica and largely crystalline hafnia", "design": {"dopant": "Rb", "codopant": "Sm", "share": 75}, "added_cations_1e14_per_cm2": {"Rb": 1.81, "Sm": 5.44}, "method": "Learned potentials made this structure. NEP89 quenched the two films, and PET-MAD relaxed them, and then, with every mass set to 25 u, melted the middle of the stack at 5000 K, held it at 3200 K for 4.5 ps, cooled it to 1400 K in 9 ps and then to 100 K, and relaxed it. r²SCAN in our DFT code at 500 eV (PAW, Γ point, dipole correction) then relaxed it for up to 12 steps, towards 0.12 eV/Å. Atoms tagged 0 stayed where the potentials put them, and those tagged 2 moved as one body. The undoped stacks' and crystalline oxides' values were calculated beforehand in our DFT code, with the same PAW files. A threshold shift is the vacuum step of a blank, which is the same stack with a layer of HfO₂, less this stack's. The learned potential is poor for open 4f shells, so it melted Y in place of Sm, and only the DFT relaxation tells the two apart. There Sm is trivalent, with its 4f electrons held in the core, so their levels are left out of the gap.", "check_against_measurements": "This method missed its check: for six elements, differences between mean shifts were 0.32 V off, where 0.25 was allowed and predicting no change gives 0.44. That supports a large change's direction, and not its size. The other quantities are unchecked. No measured shift was compared for Rb. No measured shift was compared for Sm.", "limits": "There is no silicon channel, gate metal or fixed charge, and the layer was put at the interface by hand. The potentials have no explicit long-range electrostatics. PET-MAD's energies favour large dipoles more than r²SCAN's do, so it probably exaggerates differences between layers. The slab's free faces can set its gap. The melt's height is fixed by an assumed volume for each oxide, which the added thickness mostly repeats.", "note": "This is one small glass. Its step scatters from glass to glass by 0.6 to 1.2 V, depending on the layer, so only the mean of many is a prediction. A state's shares are as our DFT code divides it among the atoms, and another division would give other shares.", "caution": "Some of these results are doubtful; see the notes after them.", "zero_of_the_shifts": "The blank only adds HfO₂ to HfO₂, which should shift nothing, yet its vacuum step lies 0.26 ± 0.05 V from that of the stack with no layer, for an unknown cause. So the zero of these shifts is unsure by about that much, and those from the blank were mostly more negative than the measured ones.", "threshold_shift_of_all_cells_V": {"mean": -0.799, "standard_error": 0.088, "cells": 126, "mean_from_the_stack_with_no_layer": -0.53}, "r2SCAN": {"vacuum_step_hafnia_less_silica_eV": 0.406, "slab_gap_eV": 3.354, "highest_filled_state_shares": {"O": 0.94, "Si": 0.01, "Hf": 0.02, "Sm": 0.02, "Rb": 0.01}, "lowest_empty_state_shares": {"O": 0.63, "Si": 0.31, "Hf": 0.0, "Sm": 0.03, "Rb": 0.03}, "threshold_shift_V": -1.29, "largest_force_left_eV_per_angstrom": 0.118, "dopants": {"Rb": {"effective_coordination_number": 5.42, "oxygen_bond_angstrom": 2.955, "share_of_its_oxygens_on_Si": 0.75, "share_of_its_oxygens_on_Hf": 0.25}, "Sm": {"effective_coordination_number": 5.26, "oxygen_bond_angstrom": 2.326, "share_of_its_oxygens_on_Si": 0.44, "share_of_its_oxygens_on_Hf": 0.56}}, "Si_O_Si_bridges": 43, "oxygens_on_one_Si": 10, "O_O_bonds": 0}, "structure_from_the_learned_potentials": {"cell_angstrom": [10.5, 10.5, 29.0], "elements": "O Si O O O O Si O O O Si O O Si O O Si Si Si O O Si O O O Si Si O Si O O O Si O O Si Si O O Si O Si O Si O O O O Si Si O O Si O O Si O O Si O O O O O O O Si O O O Si O O O Hf O O O O O Hf O O Hf O O Hf O O O Hf O O O Hf O O O Hf O Hf O O O O O O O O O O O Hf O O Hf Hf Hf O O Hf O O Hf Hf Hf Hf Hf Hf Hf O O O Hf Hf Hf O O O O O O Hf O O O O O O Sm Rb O Sm Sm Rb O Sm O Sm Sm O O", "tags": "010010001011001101110100101100110100100110001000000100100001011101101111112212221112112212212112212111222112122222112122222121222111111121111212111111111111111111", "positions_angstrom": [[7.891, 5.193, 6.203], [10.315, 1.715, 10.569], [6.822, 0.282, 7.932], [1.609, 0.13, 7.883], [10.12, 1.351, 8.976], [0.536, 1.276, 5.761], [8.693, 3.921, 6.867], [8.406, 7.182, 7.904], [2.938, 10.146, 10.845], [0.491, 7.145, 7.796], [8.437, 3.609, 9.87], [7.879, 2.071, 9.686], [2.058, 3.404, 5.253], [9.74, 7.282, 8.842], [9.064, 6.65, 10.194], [7.077, 8.724, 9.709], [4.563, 2.6, 8.141], [2.678, 8.571, 11.234], [4.092, 7.991, 14.12], [7.348, 4.534, 10.55], [5.439, 8.671, 7.636], [10.163, 9.24, 11.012], [3.94, 5.146, 5.114], [1.858, 6.798, 5.523], [2.886, 5.041, 9.795], [4.308, 0.776, 5.812], [6.06, 5.525, 10.766], [5.1, 9.22, 14.257], [6.03, 9.64, 8.786], [7.02, 7.79, 5.73], [8.493, 3.418, 14.845], [0.333, 3.001, 16.134], [7.302, 1.797, 8.198], [10.011, 8.826, 9.44], [4.41, 7.724, 5.368], [0.564, 7.515, 6.2], [7.861, 7.742, 10.734], [9.622, 7.086, 5.572], [4.414, 2.258, 5.064], [4.086, 0.792, 10.651], [10.03, 0.346, 11.383], [1.221, 1.483, 8.685], [6.127, 2.892, 8.239], [3.434, 6.524, 5.85], [5.127, 4.694, 11.752], [3.928, 3.719, 7.187], [5.436, 10.142, 5.455], [4.317, 1.161, 7.404], [8.194, 6.815, 6.323], [3.628, 3.622, 5.598], [8.135, 2.38, 6.914], [3.326, 8.079, 12.632], [0.884, 2.815, 6.182], [3.536, 6.479, 7.46], [9.677, 3.194, 10.896], [1.424, 10.497, 6.261], [8.848, 4.271, 8.427], [2.868, 0.084, 5.525], [5.616, 8.594, 6.019], [1.465, 1.921, 10.308], [0.703, 9.109, 5.942], [6.789, 6.814, 11.502], [4.322, 1.652, 11.946], [5.235, 10.427, 9.921], [10.112, 3.799, 6.093], [3.872, 2.17, 9.578], [3.638, 6.284, 9.122], [1.507, 2.741, 7.698], [5.272, 6.063, 9.454], [8.808, 8.631, 11.75], [9.862, 2.566, 14.847], [3.15, 7.661, 9.954], [5.939, 8.866, 19.592], [6.413, 6.102, 20.273], [10.026, 0.709, 22.407], [8.279, 10.093, 22.12], [1.127, 3.372, 18.821], [6.527, 9.771, 23.932], [8.277, 7.369, 21.928], [8.274, 2.12, 21.92], [1.334, 7.309, 19.787], [6.534, 0.798, 20.341], [8.178, 7.404, 18.705], [4.776, 8.623, 23.509], [10.389, 8.734, 20.04], [2.619, 4.662, 16.463], [1.275, 8.625, 23.512], [1.275, 4.846, 22.122], [8.194, 10.036, 18.677], [4.775, 10.094, 22.117], [8.275, 3.37, 23.506], [3.024, 6.171, 20.303], [8.276, 4.844, 22.12], [5.084, 6.93, 17.765], [8.513, 8.753, 20.146], [3.027, 2.078, 23.876], [3.03, 7.329, 23.885], [7.633, 7.371, 16.192], [6.526, 5.958, 22.411], [3.118, 0.842, 19.96], [9.303, 0.107, 16.871], [4.704, 6.451, 14.294], [4.773, 4.846, 22.121], [6.522, 7.33, 23.88], [6.525, 2.078, 23.874], [3.123, 7.889, 15.491], [9.937, 1.071, 20.301], [4.772, 7.37, 21.925], [2.855, 8.435, 19.044], [4.773, 2.12, 21.92], [10.022, 2.077, 23.879], [1.275, 10.095, 22.119], [3.025, 0.709, 22.405], [1.272, 7.372, 21.93], [5.656, 1.64, 17.854], [8.136, 1.72, 19.593], [8.277, 8.622, 23.511], [4.102, 6.016, 16.246], [3.024, 9.771, 23.932], [1.272, 2.122, 21.922], [4.774, 3.37, 23.506], [10.027, 9.769, 23.936], [10.023, 7.327, 23.888], [1.244, 1.578, 19.501], [10.025, 5.96, 22.414], [0.701, 4.627, 17.281], [1.274, 3.373, 23.508], [6.527, 0.707, 22.404], [3.024, 5.961, 22.413], [9.485, 7.008, 16.785], [5.549, 4.696, 16.084], [7.345, 10.059, 16.277], [0.794, 0.49, 17.909], [6.685, 8.558, 17.48], [4.699, 7.238, 19.741], [8.257, 5.412, 19.554], [6.525, 4.519, 23.934], [10.008, 5.955, 20.35], [9.565, 0.968, 15.093], [8.675, 1.888, 17.667], [9.077, 5.081, 17.744], [10.025, 4.518, 23.936], [4.956, 0.332, 19.143], [3.024, 4.519, 23.936], [5.956, 2.283, 14.943], [2.963, 0.705, 15.822], [0.848, 6.578, 18.022], [0.476, 2.726, 13.661], [3.391, 3.726, 13.594], [5.156, 0.432, 15.709], [7.505, 0.216, 13.294], [10.363, 8.853, 16.618], [2.197, 9.436, 16.994], [7.086, 3.171, 16.714], [9.846, 5.43, 13.109], [1.038, 8.557, 11.517], [2.271, 2.656, 15.087], [4.793, 9.641, 17.46], [5.447, 4.132, 13.951], [3.221, 3.584, 11.424], [7.538, 3.574, 19.372], [10.478, 5.818, 15.654]]}, "structure_after_r2SCAN": {"cell_angstrom": [10.5, 10.5, 29.0], "elements": "O Si O O O O Si O O O Si O O Si O O Si Si Si O O Si O O O Si Si O Si O O O Si O O Si Si O O Si O Si O Si O O O O Si Si O O Si O O Si O O Si O O O O O O O Si O O O Si O O O Hf O O O O O Hf O O Hf O O Hf O O O Hf O O O Hf O O O Hf O Hf O O O O O O O O O O O Hf O O Hf Hf Hf O O Hf O O Hf Hf Hf Hf Hf Hf Hf O O O Hf Hf Hf O O O O O O Hf O O O O O O Sm Rb O Sm Sm Rb O Sm O Sm Sm O O", "tags": "010010001011001101110100101100110100100110001000000100100001011101101111112212221112112212212112212111222112122222112122222121222111111121111212111111111111111111", "positions_angstrom": [[7.891, 5.193, 6.203], [10.264, 1.764, 10.532], [6.822, 0.282, 7.932], [1.609, 0.13, 7.883], [10.109, 1.363, 8.938], [0.536, 1.276, 5.761], [8.693, 3.921, 6.867], [8.406, 7.182, 7.904], [2.858, 10.221, 10.657], [0.491, 7.145, 7.796], [8.399, 3.636, 9.864], [7.869, 2.08, 9.687], [2.058, 3.404, 5.253], [9.74, 7.282, 8.842], [9.07, 6.658, 10.194], [7.064, 8.719, 9.695], [4.563, 2.6, 8.141], [2.601, 8.664, 11.088], [3.923, 8.253, 13.989], [7.274, 4.564, 10.455], [5.439, 8.671, 7.636], [10.088, 9.299, 10.955], [3.94, 5.146, 5.114], [1.858, 6.798, 5.523], [2.791, 5.115, 9.758], [4.308, 0.776, 5.812], [6.004, 5.559, 10.702], [4.882, 9.516, 14.069], [6.03, 9.64, 8.786], [7.02, 7.79, 5.73], [8.168, 3.951, 14.449], [-0.142, 3.533, 15.959], [7.302, 1.797, 8.198], [9.929, 8.857, 9.388], [4.41, 7.724, 5.368], [0.564, 7.515, 6.2], [7.844, 7.742, 10.724], [9.622, 7.086, 5.572], [4.414, 2.258, 5.064], [4.062, 0.822, 10.614], [9.954, 0.396, 11.338], [1.221, 1.483, 8.685], [6.127, 2.892, 8.239], [3.434, 6.524, 5.85], [5.043, 4.736, 11.646], [3.928, 3.719, 7.187], [5.436, 10.142, 5.455], [4.317, 1.161, 7.404], [8.194, 6.815, 6.323], [3.628, 3.622, 5.598], [8.135, 2.38, 6.914], [3.259, 8.196, 12.466], [0.884, 2.815, 6.182], [3.536, 6.479, 7.46], [9.655, 3.25, 10.851], [1.424, 10.497, 6.261], [8.848, 4.271, 8.427], [2.868, 0.084, 5.525], [5.616, 8.594, 6.019], [1.419, 1.95, 10.296], [0.703, 9.109, 5.942], [6.768, 6.81, 11.476], [4.241, 1.629, 11.95], [5.24, 10.443, 9.923], [10.112, 3.799, 6.093], [3.856, 2.182, 9.554], [3.587, 6.328, 9.106], [1.507, 2.741, 7.698], [5.223, 6.135, 9.412], [8.769, 8.66, 11.725], [9.489, 3.032, 14.63], [3.078, 7.738, 9.832], [5.52, 9.246, 19.487], [5.976, 6.486, 20.15], [9.583, 1.102, 22.29], [7.836, 10.486, 22.004], [0.718, 3.755, 18.656], [6.084, 10.164, 23.815], [7.834, 7.762, 21.811], [7.831, 2.512, 21.804], [0.902, 7.711, 19.696], [6.106, 1.156, 20.244], [7.759, 7.798, 18.606], [4.332, 9.016, 23.392], [9.944, 9.126, 19.941], [2.204, 5.119, 16.397], [0.832, 9.018, 23.396], [0.832, 5.239, 22.006], [7.78, 10.432, 18.563], [4.332, 10.487, 22.001], [7.832, 3.763, 23.39], [2.578, 6.553, 20.183], [7.833, 5.237, 22.004], [4.65, 7.334, 17.661], [8.07, 9.165, 20.054], [2.584, 2.471, 23.76], [2.587, 7.722, 23.768], [7.17, 7.742, 16.094], [6.083, 6.351, 22.295], [2.688, 1.254, 19.795], [8.919, 0.531, 16.76], [4.574, 6.762, 14.243], [4.33, 5.239, 22.005], [6.079, 7.723, 23.763], [6.082, 2.471, 23.758], [2.858, 8.192, 15.272], [9.522, 1.45, 20.194], [4.329, 7.763, 21.808], [2.448, 8.828, 18.987], [4.33, 2.512, 21.804], [9.579, 2.47, 23.763], [0.832, 10.488, 22.003], [2.582, 1.102, 22.289], [0.829, 7.765, 21.814], [5.336, 2.02, 17.806], [7.714, 2.087, 19.538], [7.834, 9.015, 23.394], [3.775, 6.366, 16.146], [2.581, 10.164, 23.816], [0.829, 2.515, 21.806], [4.331, 3.763, 23.39], [9.584, 10.162, 23.819], [9.58, 7.72, 23.772], [0.812, 1.97, 19.372], [9.582, 6.353, 22.298], [0.274, 5.077, 17.183], [0.831, 3.766, 23.392], [6.084, 1.1, 22.288], [2.581, 6.354, 22.297], [9.041, 7.436, 16.667], [5.179, 5.033, 16.107], [6.996, 10.428, 16.171], [0.398, 0.877, 17.768], [6.281, 8.955, 17.395], [4.258, 7.625, 19.647], [7.828, 5.819, 19.458], [6.082, 4.912, 23.818], [9.587, 6.336, 20.225], [9.113, 1.47, 14.987], [8.417, 2.271, 17.665], [8.629, 5.471, 17.622], [9.582, 4.911, 23.82], [4.543, 0.723, 19.036], [2.58, 4.912, 23.82], [5.829, 2.645, 14.926], [2.588, 1.038, 15.696], [0.383, 7.036, 17.907], [0.213, 3.06, 13.526], [3.298, 4.002, 13.601], [4.84, 0.802, 15.511], [7.298, 0.289, 13.216], [9.911, 9.265, 16.42], [1.813, 9.749, 16.869], [6.833, 3.61, 16.774], [10.002, 5.845, 12.98], [0.976, 8.628, 11.413], [1.963, 3.073, 15.103], [4.408, 10.032, 17.347], [5.525, 4.534, 13.922], [3.063, 3.631, 11.477], [7.15, 3.957, 19.271], [10.055, 6.28, 15.537]]}, "notes_on_the_results": {"known_limit": "Where our DFT code holds a lanthanide's 4f shell in the core, it uses pslibrary's PAW files with an added f projector. That projector was set by agreement with VASP, so a repeat in VASP isn't wholly independent. "}, "run_times": ["melt and quench of 2 cells with the learned potential PET-MAD, 64 runs (162 atoms): 2,104 to 6,999 s each on 4 vCPUs (AMD EPYC, Intel Xeon).", "r²SCAN relaxation in our DFT code, 127 runs (162 atoms): 196 to 1,359 s each on 16 vCPUs (AMD EPYC, Intel Xeon).", "HSE06 single point in our DFT code, 4 runs (162 atoms): 490 to 1,117 s each on 16 vCPUs (AMD EPYC, Intel Xeon)."]}